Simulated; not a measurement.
{"formula": "CuAlS1.786Se0.214", "space_group": "I-42d", "property": "random alloy", "of": {"alloy": "CuAl(S1-xSex)2", "x": 0.107}, "method": {"name": "r²SCAN on a special quasirandom cell of 112 atoms, at 0 K and without the entropy of mixing; the gap is HSE06's without spin–orbit coupling, self-consistent on one k-point, plus what a dense mesh adds in the end members, and with degenerate band edges averaged", "program": "The DFT code, and icet 4.0 for the arrangement", "known_error": "In our tests on 14 alloys of tetrahedral semiconductors, the gap (with spin–orbit coupling, where that was calculated) was on average 0.2 eV narrower than the measured one (mostly at low temperature); outside the nitrides the bowing was on average 0.1 eV off, and usually too small; and six alloys' interaction parameters lay on average 0.03 eV from those fitted to phase diagrams, usually above."}, "notes": ["The distances are means over each shared site's 4 nearest atoms.", "The formation energy is relative to fcc Cu, fcc Al, trigonal Se and orthorhombic S₈.", "Our list of phases has no other structure of this formula, so none was compared.", "Coordinates of k are in the reciprocal axes of the conventional cell."], "values": {"band_gap_eV": 3.03, "band_gap_with_spin_orbit_eV": 3.02, "gap_type": "direct", "valence_top_at": "Γ", "conduction_bottom_at": "Γ", "gaps_to_the_conduction_edge_at_other_points_eV": {"zone-boundary point k = (0, 0, 1)": 3.21}, "bowing_at_this_x_eV": 0.41, "end_members_gaps_in_this_structure_eV": {"CuAlS2": 3.16, "CuAlSe2": 2.28}, "mixing_energy_meV_per_atom": 3.3, "interaction_parameter_eV_per_shared_site": 0.069, "formation_energy_eV_per_atom": -0.944, "density_g_per_cm3": 3.66, "volume_Å3_per_atom": 18.68, "volume_above_vegards_law_percent": 0.0, "mean_nearest_neighbour_distances_Å": {"Cu–S": 2.31, "Cu–Se": 2.43, "Al–S": 2.27, "Al–Se": 2.37}}, "structure": {"cell": {"a": 5.326, "c": 10.537}, "sites": [["Cu", "4a", 0, 0, 0], ["Al", "4b", 0, 0, 0.5], [{"S": 0.893, "Se": 0.107}, "8d", 0.2564, 0.25, 0.125]], "relaxed_in": "r²SCAN", "starting_structure": "one between the relaxed CuAlS2 and CuAlSe2, both begun in the structure of CuAlS2, which is a measured one from the Crystallography Open Database"}, "ground_state": {"method": "r²SCAN", "program": "dft", "energy_above_hull_meV_per_atom": 3}, "notes_on_the_results": {"notes": ["The structure is the supercell's average, in CuAlS2's symmetry, and the atoms lie up to 0.20 Å from its sites. A learned potential took the relaxation's first steps, and DFT finished it."]}, "run_times": {"this_property": ["r²SCAN single point, 6 runs (8 atoms): from 9 s (75 k-points, spin-polarised) to 15 s (112 k-points) on 4 vCPUs (AMD EPYC), summing to 65 s.", "r²SCAN relaxation, 2 runs (8 atoms, 75 k-points, 4 steps): 9 to 10 s each on 4 vCPUs (AMD EPYC).", "r²SCAN relaxation (112 atoms, 2×2×2 k-mesh, 4 steps): 2.0 min on 16 vCPUs (AMD EPYC).", "r²SCAN single point with band energies, 6 runs (8 atoms): from 5 s (14 k-points, bands at 2 k-points) to 11 s (75 k-points, bands at 38 k-points) on 4 vCPUs (AMD EPYC), summing to 49 s.", "r²SCAN single point with band energies (112 atoms, 1 k-point, bands at 2 k-points): 18 s on 16 vCPUs (AMD EPYC).", "The learned potential PET-MAD, first guess at the structure, which DFT may not use (8 atoms): 13 s on 4 vCPUs (AMD EPYC).", "The learned potential PET-MAD, relaxations of the shaken end members, with the choice of their supercell (112 atoms): 81 s on 4 vCPUs (AMD EPYC).", "HSE06 single point with band energies, 4 runs (8 atoms, bands at 2 k-points): from 13 s (75 k-points) to 34 s (5×5×5 k-mesh) on 16 vCPUs (AMD EPYC), summing to 79 s.", "icet and the learned potential PET-MAD, search for a special quasirandom structure, and its relaxation to start DFT from (112 atoms): 55 s on 4 vCPUs (AMD EPYC).", "r²SCAN+SOC single point with band energies, 2 runs (8 atoms, 14 k-points, bands at 2 k-points): 12 to 18 s each on 4 vCPUs (AMD EPYC).", "HSE06 single point with unfolded bands (112 atoms, 1 k-point, bands at 2 k-points): 16 min on 32 vCPUs (AMD EPYC).", "Together these used 9.8 vCPU-hours.", "Its runs, timed or not, include those on its pure end members."]}}